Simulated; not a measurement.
{"formula": "KCl", "space_group": "Fm-3m", "property": "the thermal expansion, the Grüneisen parameter, and the volume and bulk modulus when warm", "method": {"name": "quasi-harmonic phonons, starting from the crystal as relaxed in r²SCAN+rVV10", "program": "The DFT code; the learned potential PET-OMAD; the learned potential PET-MAD; the learned potential PET-OMat", "settings": {"functional": "PBEsol", "axes": false}, "run_in": "PBEsol", "by_quantity": ["bulk modulus: PBEsol, Reuss's bound at 300 K, on the crystal relaxed again in that", "Grüneisen parameter, linear thermal expansion: PBEsol, quasi-harmonic to first order, at 300 K, on the crystal relaxed again in that", "heat capacity: PBEsol, quasi-harmonic to first order, at constant pressure, with the electrons' part, if any, at 300 K, on the crystal relaxed again in that"], "in_general": "Phonons at a few wavevectors are calculated with the crystal pulled and pushed, after relaxing it in the chosen functional. Grüneisen's relation gives the expansion, at the volume of 0 K. Further anharmonicity and magnetic disorder are left out. For 50 simple crystals at 300 K, PBEsol and r²SCAN were typically 5–10% off measurement, and one time in ten a quarter off (Adachi, 2009; Corruccini and Gniewek, 1961; others). The DFT code gives the forces and stresses. Our own scripts take the compliance and the phonons by finite differences, and sum over the modes. Learned potentials, on structures that they relaxed, usually guide the choice of wavevectors and swelling.", "caveats": ["Learned potentials only chose its wavevectors and screened its stability.", "Here the full approximation takes each frequency as a straight line in the strain. In our test on seven cubic crystals, a fifth to a third of its rise over the first-order value came from that simplification.", "This first-order formula was chosen here over the full quasi-harmonic one because it matched measured expansions better, and this crystal may have been among those compared."]}, "caution": "Some of these results are doubtful; see the notes after them.", "values": {"mean_linear_thermal_expansion_at_300_K_by_PBEsol_in_10⁻⁶/K": 39.4, "mean_linear_thermal_expansion_from_300_to_1000_K_by_PBEsol_in_10⁻⁶/K": null, "mean_Grüneisen_parameter_at_300_K_by_PBEsol": 1.59, "thermal_pressure_coefficient_at_300_K_by_PBEsol_in_MPa/K": 2.08, "Reuss_bulk_modulus_at_300_K_by_PBEsol_in_GPa": "15.6 (and 18.4 at 0 K without vibrations)", "heat_capacity_at_constant_pressure_at_300_K_by_PBEsol_in_J/(K·mol_of_atoms)": 25.7, "volume_at_300_K_with_vibrations_by_PBEsol_in_Å³_per_atom": "31.58 (and 30.43 without them)", "mean_linear_thermal_expansion_at_300_K_in_the_full_quasi-harmonic_approximation_by_PBEsol_in_10⁻⁶/K": null, "share_of_the_positive_part_of_the_expansion_at_300_K_that_modes_with_a_negative_Grüneisen_parameter_cancel_by_PBEsol_in_%": 4}, "structure": {"cell": {"a": 6.234}, "sites": [["K", "4a", 0, 0, 0], ["Cl", "4b", 0.5, 0.5, 0.5]], "relaxed_in": "r²SCAN+rVV10", "starting_structure": "a measured one from the Crystallography Open Database"}, "notes_on_the_results": {"notes": ["Thermal expansion, quasi-harmonic to first order, in the DFT code with PBEsol, after relaxing the crystal again in that method, to 30.43 Å³ per atom. The phonons are frozen waves at 5 special wavevectors, in supercells of up to 8 atoms, with the crystal pulled and pushed by up to 0.8%. The wavevectors were chosen by the learned potentials PET-OMAD and PET-MAD, which give 40.2 and 35.0 × 10⁻⁶/K for the mean coefficient, on structures that the potentials relaxed and DFT didn't. In our tests such a set typically missed a denser one's mean coefficient by 1%, and one time in ten by 4%.", "At 300 K the mean linear coefficient is 39.4 × 10⁻⁶/K. The mean coefficient is 31.3 at 100 K, 37.9 at 200 K, 39.9 at 400 K and 40.1 at 500 K. By 700 K its mean length has changed by over 1.7%, beyond which this first-order theory isn't trusted. At face value, and if the crystal stays solid, it gives 40.4 at 700 K, 40.5 at 1000 K, 40.5 at 1300 K and an average of 40.2 from 300 to 1000 K, which isn't counted as a result. The modes and the stiffness are kept as at 0 K, so a real crystal's coefficient usually rises further when hot.", "At 300 K the coefficient is the mean Grüneisen parameter, 1.59, times the heat capacity, 1.31 J/(K cm³), over three times the bulk modulus, 17.6 GPa by Reuss's bound, all at the volume that zero-point motion gives at 0 K. The first two multiply to the thermal pressure coefficient, by which the pressure rises at fixed volume: 2.08 MPa/K. The full quasi-harmonic approximation, which lets the crystal soften as it swells, gives 54.1 × 10⁻⁶/K, which differs by over 15%, and so isn't counted as a result. In our test on alkali halides it was, in PBEsol, 30 to 60% above measurement, and in r²SCAN 10 to 25%, while the first-order value was within 10% in both. Here the full approximation takes each frequency as a straight line in the strain. In our test on seven cubic crystals, a fifth to a third of its rise over the first-order value came from that simplification.", "The lowest third of the modes, at 74 cm⁻¹ on average and with 58% of their kinetic energy on K, have a Grüneisen parameter of 0.66, and add 5.5 × 10⁻⁶/K to the mean coefficient. For the middle third (115 cm⁻¹, 55% on Cl) those are 2.04 and 16.9, and for the highest (146 cm⁻¹, 53% on Cl) 2.08 and 17.0. In our test, a finer set of wavevectors typically moved such a parameter by under 0.1, but by up to 0.4, and a frequency by up to 6%. Modes with a negative Grüneisen parameter cancel 4% of what the rest adds.", "Zero-point motion changes the static crystal's volume by +1.06%, and warming to 300 K by a further +2.72%, which makes 31.58 Å³ per atom. That takes the bulk modulus from the static crystal's 18.4 GPa to 15.6. The heat capacity at 300 K is 24.3 J/(K·mol of atoms) at constant volume, and 25.7 at constant pressure.", "The calculated modes' frequencies follow, in cm⁻¹ at the volume of 0 K, with each one's Grüneisen parameter under an even pressure in brackets. At q = (1/4, 1/4, 1/4), which stands for 12.5% of the zone: 2 × 58 (2.22), 81 (1.30), 2 × 127 (2.47), 190 (1.22). At q = (1/2, 0, 0), which stands for 12.5% of the zone: 2 × 42 (−0.78), 105 (2.65), 2 × 137 (2.61), 163 (0.88). At q = (3/4, 1/4, 1/4), which stands for 37.5% of the zone: 73 (0.97), 93 (0.90), 107 (0.86), 128 (2.65), 135 (2.54), 147 (1.79). At q = (1/2, 1/2, 0), which stands for 25.0% of the zone: 69 (−0.49), 97 (2.59), 107 (2.13), 119 (1.96), 139 (2.68), 155 (1.06). At W, which stands for 12.5% of the zone: 2 × 87 (−0.44), 112 (1.92), 117 (1.89), 2 × 141 (2.73). Here q is in the reciprocal axes of the conventional cell.", "In DFT the crystal is stable at the wavevectors that were calculated, near the volume that zero-point motion gives it, and hasn't been tested elsewhere. It is stable throughout the zone in the learned potentials PET-OMAD, PET-MAD and PET-OMat, on structures that the potentials relaxed and DFT didn't. Left out are defects, melting and other changes of phase, and any anharmonicity beyond the modes' shift with strain."], "on_the_method": {"caveats": ["The wavevectors were chosen by the learned potentials PET-OMAD and PET-MAD, which give 40.2 and 35.0 × 10⁻⁶/K for the mean coefficient, on structures that the potentials relaxed and DFT didn't. In our tests such a set typically missed a denser one's mean coefficient by 1%, and one time in ten by 4%.", "The full quasi-harmonic approximation, which lets the crystal soften as it swells and here, as a simplification, takes each frequency as a straight line in the strain, gives 54.1 × 10⁻⁶/K, which differs by over 15%, and so isn't counted as a result. In our test on alkali halides it was, in PBEsol, 30 to 60% above measurement, and in r²SCAN 10 to 25%, while the first-order value was within 10% in both.", "For the middle third (115 cm⁻¹, 55% on Cl) those are 2.04 and 16.9, and for the highest (146 cm⁻¹, 53% on Cl) 2.08 and 17.0. In our test, a finer set of wavevectors typically moved such a parameter by under 0.1, but by up to 0.4, and a frequency by up to 6%."]}}, "run_times": {"this_calculation": ["PBEsol single point, 20 runs: from 1 s (2 atoms, 9×9×9 k-mesh) to 11 s (8 atoms, 45 k-points) on 4 vCPUs (Intel Xeon), summing to 2.0 min.", "PBEsol relaxation (2 atoms, 5×5×5 k-mesh, 4 steps): 2 s on 4 vCPUs (Intel Xeon).", "The learned potential PET-OMAD, relaxation, and quasi-harmonic phonons in supercells (2-atom unit cell): 25 s on 4 vCPUs (AMD EPYC).", "The learned potential PET-MAD, relaxation, and quasi-harmonic phonons in supercells (2-atom unit cell): 25 s on 4 vCPUs (AMD EPYC).", "The learned potential PET-OMat, relaxation, and quasi-harmonic phonons in supercells (2-atom unit cell): 24 s on 4 vCPUs (AMD EPYC).", "Together these used 13 vCPU-minutes."]}}